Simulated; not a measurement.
{"property": "capture of carriers at a defect's level", "host": "β-Ga₂O₃", "formula": "Ga2O3", "space_group": "C2/m", "defect": "Au on a site of Ga", "symbol": "Au_Ga", "level": "(+2/+1)", "lies_on": "site 2 of Ga's 2 kinds (6 O at a mean 2.00 Å in the crystal)", "series": ["Capture at the levels of Au_Ga in β-Ga₂O₃", "Capture at the (+2/+1) level of Au_Ga in β-Ga₂O₃, alone and with a neighbouring defect", "Capture at the (+2/+1) level of defects on a site of Ga in β-Ga₂O₃", "Capture at the (+2/+1) level of Au on a cation's site, in several hosts"], "method": "Every value is calculated by DFT, and not measured, in our plane-wave PAW DFT code. Each is under its method's name: the screened hybrid HSE06; DD-r²SCAN, which is r²SCAN with a share of 1/ε∞ = 0.265 of unscreened exact exchange; the middle-range hybrid HISS; or plain r²SCAN, whose gap is too narrow. The cell has 170 sites, on r²SCAN's lattice, with one mean-value k-point and smooth cutoffs centred on 510 eV (HSE06 and HISS) and 540 eV (DD-r²SCAN and r²SCAN). Each charge's start came from a search of many sites, shapes and spins in r²SCAN and HSE06. HSE06 relaxed those starts. To find two states that a downhill path joins, one charge's structure is then given the other charge and relaxed. Each method relaxed both states at those spins, and followed each along the line through the minima, with closed shells kept unpolarised. Lower electronic states were searched for at both minima's structures, and not at the other points. The points take a looser SCF tolerance than the default, which moved a test's energy by under 0.2 meV. Where the carrier leaves its orbital on the defect, the difference of the two curves is extended as a straight line. Levels have Kumagai and Oba's correction (Phys. Rev. B 89, 195205), and count from that method's own band edges. The ions beyond the cell are added, as a second vibration that a point charge displaces, to the relaxation energies, Huang–Rhys factors, light, barriers and cross-sections. Cross-sections follow Alkauskas, Yan and Van de Walle (Phys. Rev. B 90, 075202), on each method's anharmonic curves. All take HSE06's electron–phonon coupling with the bands within 26 meV of the edge, uncorrected for the cell's charge, and a point charge's Sommerfeld factor at HSE06's harmonic mean mass. That analysis is by our own code. There is no spin–orbit coupling, dispersion term, vibrational entropy or narrowing of the gap by vibrations.", "lab_check": {"result": "This kind missed most of the marks that were set before it was compared with measurements. Only its levels passed. The figures are HSE06's, mostly for Si, Ge and GaN, and no gate oxide or silicon nitride was checked.", "levels": "Passed in HSE06 and DD-r²SCAN, and missed in the other two. 55 of 57 were found, and missed by 0.13 eV on average (10% of the gap), and by up to 0.67. DD-r²SCAN's missed by 0.13, HISS's by 0.18 and r²SCAN's by 0.28. Differences within a host missed by 0.14 eV, which is 90% of their mean size, though those over 0.2 eV had the right sign in 93% of pairs. The only three in oxides (Ga₂O₃ and ZnO) were all about 0.4 eV too shallow (34 to 71% of their depth). HSE06's gaps of GaN and AlN are 8% too narrow, and the other hybrids' 5 to 16% too wide. Oxides' gaps may be further off.", "relaxation_energies": "Missed. 20 were too large by 0.17 eV on average (53% of the measured mean), as an offset and not a factor, and the other hybrids' were larger still. In GaN about 0.07 eV of that comes from how the measured ones are defined. Changes within a host were good to 28%, and those over 0.1 eV had the right sign in 96% of pairs. Ten phonon energies were 37% too low, largely as they leave out the ions beyond the cell.", "light": "Missed. All 16 energies were too low, by 0.45 eV on average (17%; DD-r²SCAN's missed by 12% and HISS's by 11%) and by up to 1.3 in ZnO, though changes over 0.2 eV within a host all had the right sign. Ten widths in GaN were within 11% on average, but their order was unreliable.", "cross_sections": "Missed badly. 30 of 44 got a value. The 16 that release under three times their relaxation energy were off by a median factor of 10, and by up to 10⁵. The other 14 were off by a median factor of about 6,000, and by up to 10¹⁰ or more, nearly all too low, as were all 7 at attractive centres.", "barriers": "Missed. The cross-sections' own had a value for only 11, which missed by 0.02 eV on average, or as much as their size. Of the 16 classical barriers on the curves, 8 were under 0.1 eV, and the rest were 0.12 to 2.3 eV. So a high barrier or a small cross-section here doesn't show that the real capture is slow."}, "known_error": "A random sample, of 69 levels of 25 defects, was repeated in HSE06 in a cell about twice as large, at one k-point. In gaps over 2 eV the levels moved by 0.3% of the gap on average, the relaxation energies by 1.5% of their mean and the barriers by 5% of theirs. In narrower gaps those were 1.3%, 7% and 27%, the last mostly in a few cases. Cross-sections typically moved under twofold, but at worst by over 10⁵ (in Ge). By the later, fuller set of those repeats, about one in nine distances between the minima, and one in seven Huang–Rhys factors, moved by 10% or more. Searching 26 crossings in all coordinates changed their barriers by about 20% of their mean, and lowered 5 by over 0.1 eV. In a small cell, VASP's HSE06 repeated 172 sums of the two relaxation energies to 0.3% of their mean in the wider gaps, and to 0.5% in the narrower. In one more it ended in another electronic state, and was 55% higher. A barrier that rests on an extended curve is rough. Searching 47 defects again, with three times the random moves, found a state that was over 0.1 eV lower at 5 of their 154 stable charges (3%), all in oxides.", "definitions": "Q is the mass-weighted distance along the straight line from the higher charge's minimum (x = 0) to the lower's (x = 1). A charge's relaxation energy is its energy at the other's structure above its own minimum. Its phonon energy is from the cell's curvature along Q about that minimum, and its Huang–Rhys factor counts the phonons in its relaxation. A barrier on the curves is the least classical energy at which the two states meet, with the carrier at its band's edge. Tunnelling or a crossing off the line can make a real activation energy far lower, and a repulsive centre's field adds to it. Marcus's is (released − λ)²/4λ, for the mean relaxation energy λ, where the two are within twofold. A capture is inverted if it releases more than the final charge's relaxation energy. Light's energies are vertical ones, between the level and that band's edge. They're given where they lie in the gap and both charges keep the carrier on the defect, and don't show that it glows. A width is at half height, for a Gaussian. It takes one vibration along the line for all those in the cell, and so is narrower than they would give wherever soft and stiff ones both take part. A cross-section is for direct capture by many phonons alone, into one final structure, and is the coefficient over √(3kT/m), with the density-of-states mass. It leaves out capture through excited or hydrogen-like states, other vibrations, Auger capture and light, so a real one can be far larger. The carrier is taken to be in its band, though many oxides trap holes by themselves. A host's atom between the sites, with an empty site beside it, has sometimes just swung aside by about 1 Å, with its bonds whole. A small v is a vacancy.", "notes_with_values_in_HSE06_unless_they_name_another_method": ["In this host HSE06 traps a hole with no defect, about 0.24 eV from its band's edge. So a defect binds one only by as much as its level is deeper than that."], "band_gap_eV": {"HSE06": 4.21, "DD-r²SCAN": 5.54, "HISS": 5.39, "r²SCAN": 3.02}, "level_above_valence_band_eV": {"HSE06": 1.39, "DD-r²SCAN": 1.9, "HISS": 1.86, "r²SCAN": 0.67}, "distance_between_the_minima_u½Å": {"HSE06": 2.15, "DD-r²SCAN": 2.2, "HISS": 2.21, "r²SCAN": 2.07}, "longest_move_of_an_atom_Å": {"HSE06": 0.24, "DD-r²SCAN": 0.24, "HISS": 0.24, "r²SCAN": 0.24}, "part_of_each_relaxation_energy_from_ions_beyond_the_cell_eV": 0.3, "states": [{"charge": 2, "net_spin_μB": 0, "structure_in_HSE06": "One Au lies on a 6-fold site of Ga, with 6 O at 1.97 to 2.00 Å.", "relaxation_energy_eV": {"HSE06": 1.28, "DD-r²SCAN": 1.37, "HISS": 1.45, "r²SCAN": 1.03}, "phonon_energy_meV": {"HSE06": 49, "DD-r²SCAN": 50, "HISS": 51, "r²SCAN": 45}, "Huang_Rhys_factor": {"HSE06": 24.0, "DD-r²SCAN": 25.0, "HISS": 26.0, "r²SCAN": 20.0}}, {"charge": 1, "net_spin_μB": 1, "structure_in_HSE06": "One Au lies on a 6-fold site of Ga, with 6 O at 1.98 to 2.24 Å.", "relaxation_energy_eV": {"HSE06": 1.3, "DD-r²SCAN": 1.38, "HISS": 1.45, "r²SCAN": 1.14}, "phonon_energy_meV": {"HSE06": 39, "DD-r²SCAN": 40, "HISS": 41, "r²SCAN": 38}, "Huang_Rhys_factor": {"HSE06": 29.0, "DD-r²SCAN": 31.0, "HISS": 32.0, "r²SCAN": 26.0}}], "electron_capture": {"reaction": "Au_Ga(+2) + e⁻ → Au_Ga(+1)", "centre": "attractive", "energy_released_eV": {"HSE06": 2.82, "DD-r²SCAN": 3.64, "HISS": 3.53, "r²SCAN": 2.35}, "barrier_rests_on_an_extended_curve_in": "HSE06, DD-r²SCAN, HISS and r²SCAN", "Marcus's_barrier_eV": {"HSE06": 0.45, "DD-r²SCAN": 0.93, "HISS": 0.75, "r²SCAN": 0.37}, "emitted_light_eV": {"HSE06": 1.51, "DD-r²SCAN": 2.26, "HISS": 2.08, "r²SCAN": 1.21}, "its_width_at_0_K_eV": {"HSE06": 0.55, "DD-r²SCAN": 0.57, "HISS": 0.58, "r²SCAN": 0.52}, "absorbed_light_that_frees_the_carrier_eV": {"HSE06": 4.1, "DD-r²SCAN": 5.01, "HISS": 4.97}, "doubts_on_the_cross_section": "With the coupling at Au_Ga(+2) instead, HSE06 gives 4.2e-20 cm². An attractive centre often captures much faster through its hydrogen-like states.", "direct_multiphonon_cross_section_at_300_K_cm²": {"HSE06": 4.3e-19, "DD-r²SCAN": 4e-24, "HISS": 1.7e-22, "r²SCAN": 1.3e-17}, "its_range_among_the_hybrids_in_decades": 5.0, "in_HSE06": {"coupling_eV_per_u½Å": 0.035, "coupling_taken_at": "Au_Ga(+1)", "Sommerfeld_factor_at_300_K": 15.0, "coefficient_at_300_K_cm³_per_s": 9.7e-12, "cross_section_cm²": {"150 K": 2.4e-19, "450 K": 1.5e-18}, "its_activation_energy_near_300_K_eV": 0.06}}, "hole_capture": {"reaction": "Au_Ga(+1) + h⁺ → Au_Ga(+2)", "centre": "repulsive", "energy_released_eV": {"HSE06": 1.39, "DD-r²SCAN": 1.9, "HISS": 1.86, "r²SCAN": 0.67}, "barrier_on_the_curves_eV": {"HSE06": 0.0, "DD-r²SCAN": 0.06, "HISS": 0.03, "r²SCAN": 0.04}, "Marcus's_barrier_eV": {"HSE06": 0.0, "DD-r²SCAN": 0.05, "HISS": 0.03, "r²SCAN": 0.04}, "emitted_light_eV": {"HSE06": 0.11, "DD-r²SCAN": 0.53, "HISS": 0.42}, "absorbed_light_that_frees_the_carrier_eV": {"HSE06": 2.7, "DD-r²SCAN": 3.29, "HISS": 3.31, "r²SCAN": 1.81}, "doubts_on_the_cross_section": "A point charge overstates the repulsion of so heavy or weakly screened a carrier.", "direct_multiphonon_cross_section_at_300_K_cm²": {"HSE06": 3.6e-20, "DD-r²SCAN": 9.4e-21, "HISS": 1.7e-20, "r²SCAN": 9e-21}, "its_range_among_the_hybrids_in_decades": 0.6, "in_HSE06": {"coupling_eV_per_u½Å": 0.012, "coupling_taken_at": "Au_Ga(+2)", "Sommerfeld_factor_at_300_K": 1.4e-05, "coefficient_at_300_K_cm³_per_s": 2.2e-13, "cross_section_cm²": {"150 K": 1.3e-21, "450 K": 1.6e-19}, "its_activation_energy_near_300_K_eV": 0.1}}, "agreement_between_methods": {"the_level_lies": {"in the gap's lower half": "HSE06, DD-r²SCAN, HISS and r²SCAN"}, "the_lower_barrier_on_the_curves_is": {"the hole's": "HSE06, DD-r²SCAN, HISS and r²SCAN"}, "the_electron's_capture_is": {"inverted": "HSE06, DD-r²SCAN, HISS and r²SCAN"}, "the_hole's_capture_is": {"inverted": "HSE06, DD-r²SCAN and HISS", "not inverted": "r²SCAN"}, "range_of_λ_among_the_hybrids_as_percent_of_its_mean": 11}, "atoms_in_HSE06": {"orbital_that_takes_the_carrier": "By Löwdin's projections at x = 0.5 and one k-point, which can make like atoms differ, it has 34% on Au1 (mostly d), 22% on O3 (mostly p), 18% on O5 (mostly p) and 5% on O4 (mostly p), and 1% on the half of the atoms that is furthest from the defect.", "bonds_and_near_distances_that_change_most_Å_from_+2_to_+1": ["O5–Au1 2.002 → 2.244", "O3–Au1 1.977 → 2.182", "Ga2–O5 2.159 → 2.046", "Ga3–O5 2.101 → 1.995", "Ga1–O3 2.018 → 1.927", "Ga4–O5 1.943 → 1.870"], "columns": "atom | place at x = 0, in Å from the defect's middle | move to x = 1, in Å | moments at x = 0 and 1, in μB | Bader charges likewise", "nearest_atoms": ["Au1 | 0.00 0.00 0.00 | 0.00 0.01 -0.02 | 0.00 0.39 | 1.81 1.55", "O1 | 1.89 0.00 0.56 | 0.00 -0.01 0.02 | 0.00 0.02 | -1.10 -1.15", "O2 | -1.92 0.00 -0.45 | -0.01 0.01 -0.02 | 0.00 0.01 | -1.14 -1.17", "O4 | 0.33 -1.52 -1.23 | 0.00 -0.04 0.01 | 0.00 0.03 | -1.09 -1.13", "O5 | -0.17 -1.50 1.32 | 0.03 -0.19 0.12 | 0.00 0.18 | -1.13 -1.23", "O6 | -0.17 1.50 1.32 | 0.01 0.04 -0.01 | 0.00 0.03 | -1.13 -1.17", "Ga1 | 0.00 3.14 -0.06 | 0.02 0.00 -0.04 | 0.00 0.00 | 2.05 2.05", "Ga2 | 0.01 -3.14 -0.07 | -0.01 0.02 0.05 | 0.00 0.00 | 2.05 2.06", "Ga3 | 1.80 -1.57 2.07 | -0.05 -0.01 0.01 | 0.00 0.00 | 2.04 2.05", "O7 | 1.37 -3.05 3.18 | 0.05 -0.04 0.03 | 0.00 0.01 | -1.33 -1.34"]}, "curves_in_HSE06": {"columns": "x | Q in u½Å | the cell's energy in eV above its own minimum, of Au_Ga(+2) | of Au_Ga(+1). Brackets mark a point that the curve leaves out, as one charge's electrons are changing their state there or before it, and a dash one that wasn't obtained.", "points": ["-1.17 | -2.51 | 2.642 | –", "-0.90 | -1.94 | 1.436 | –", "-0.63 | -1.35 | 0.633 | –", "-0.34 | -0.74 | 0.174 | (1.481)", "0.00 | 0.00 | 0.000 | 1.007", "0.25 | 0.54 | 0.077 | 0.552", "0.50 | 1.07 | 0.285 | 0.234", "0.75 | 1.61 | 0.596 | 0.056", "1.00 | 2.15 | 0.986 | 0.000", "1.39 | 2.99 | 1.689 | 0.122", "1.88 | 4.04 | (2.585) | 0.566", "2.43 | 5.22 | (3.494) | 1.354", "3.08 | 6.62 | – | 2.537"]}, "host_crystal": {"primitive_cell_Å": ["0.0000 3.0398 0.0000", "-1.3888 0.0000 5.6410", "6.1283 -1.5199 0.0022"], "supercell_matrix": [[-2, -2, -1], [-4, 1, 0], [1, -1, -2]], "nearest_image_Å": 12.6, "means_over_directions_in_r²SCAN": {"optical_permittivity": 3.78, "static_permittivity": 11.0, "mean_longitudinal_optical_phonon_meV": 80}, "masses_of_one_band_and_valley_in_HSE06": {"electron": {"density_of_states": 0.27, "harmonic_mean": 0.27}, "hole": {"density_of_states": 3.7, "harmonic_mean": 3.6}}}, "run_times": ["HSE06 relaxation and search for lower electronic states in our DFT code, 3 runs (170 atoms): 21 to 25 s each on one H100.", "HSE06 in our DFT code: both charges' relaxations, the points of both curves, and the searches for lower electronic states (170 atoms): 189 s on one H100.", "HSE06 relaxation of the perfect supercell, and band edges in the primitive cell, in our DFT code (170 atoms): 19 s on one H200.", "HSE06 electron–phonon couplings with the band edges in our DFT code (170 atoms): 180 s on one H100.", "DD-r²SCAN in our DFT code: both charges' relaxations, the points of both curves, and the searches for lower electronic states (170 atoms): 321 s on one H100.", "DD-r²SCAN relaxation of the perfect supercell, and band edges in the primitive cell, in our DFT code (170 atoms): 17 s on one H200.", "HISS in our DFT code: both charges' relaxations, the points of both curves, and the searches for lower electronic states (170 atoms): 237 s on one H100.", "HISS relaxation of the perfect supercell, and band edges in the primitive cell, in our DFT code (170 atoms): 51 s on one H200.", "r²SCAN in our DFT code: both charges' relaxations, the points of both curves, and the searches for lower electronic states (170 atoms): 1,133 s on 32 vCPUs (Intel Xeon).", "r²SCAN relaxation of the perfect supercell, and band edges in the primitive cell, in our DFT code (170 atoms): 20 s on 32 vCPUs (AMD EPYC)."]}